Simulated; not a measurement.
{"formula": "Cu2CdSnTe3S", "space_group": "Cm", "property": "point defect", "of": {"defect": "Nd on Cd's site"}, "method": {"name": "HSE06 supercell at one k-point, with the atoms held where r²SCAN+rVV10 left them after a search in PBEsol, and corrected for its size, with the 4f electrons of Nd held in the core, as many as Nd³⁺ has", "program": "VASP 6.6.1, with our DFT code for the band gap and the permittivities, and pydefect 0.10.1 for the correction", "known_error": "This sort of defect wasn't checked systematically, but donors' levels deeper than 0.1 eV were 0.3 eV from measured ones on average, and anion vacancies' 0.5 eV; any level at which the 4f shell of Nd gains or loses an electron is missing, and so is any charge that needs one."}, "notes": ["Charges from +1 to −1 were calculated, in a supercell of 48 atoms whose images lie 11.3 Å apart. There, at one mean-value k-point, away from Γ, VASP relaxed twelve defect structures with PBEsol, and then, with r²SCAN+rVV10, the best at each charge that the defect held. A relaxation stops, often at its first step in the second functional, once it is predicted to gain under 4 meV more in the first or 8 meV in the second, and that gain is counted. One that runs out of steps may have up to 50 meV left. The size correction (after Kumagai and Oba) uses a static permittivity of 12.5 to 14.3 by axis, from our DFT code's perturbation theory with r²SCAN. That functional gives this crystal a direct gap of only 0.22 eV, so the permittivity is a rough one, from a coarse k-mesh that avoids the points of high symmetry.", "The 4f electrons of Nd are held in the core, so any band edge, level or trapping that they would bring is left out.", "Only the nearest neighbours are listed, so longer bonds may be left out.", "The remaining notes are on the crystal's structure and ground state.", "The ground state's two gaps alone don't show whether spin–orbit coupling has inverted the bands.", "r²SCAN+rVV10 puts Cu's and Ag's filled d levels too high, so such a compound's gap is typically 0.6 to 1.1 eV too narrow, and can close."], "caution": "Some of these results are doubtful; see the notes after them.", "values": {"host_band_gap_eV": 0.73, "stable_charges": [1, 0], "further_charges_may_be_stable": true, "transition_levels": [{"charges": "+1/0", "above_valence_band_eV": null, "below_conduction_band_eV": null}]}, "structure": {"cell": {"a": 8.544, "b": 8.569, "c": 7.3, "beta": 125.2}, "sites": [["Cu", "4b", 0, 0.2241, 0], ["Cd", "2a", 0.4687, 0, 0.4588], ["Sn", "2a", 0.0053, 0, 0.4693], ["Te", "2a", 0.6062, 0, 0.1873], ["Te", "4b", 0.1336, 0.25, 0.763], ["S", "2a", 0.101, 0, 0.2046]], "relaxed_in": "r²SCAN+rVV10", "starting_structure": "a calculated one from the Open Quantum Materials Database"}, "ground_state": {"method": "r²SCAN+rVV10", "program": "our DFT code", "energy_above_hull_meV_per_atom": 32, "magnetic_order": "none"}, "notes_on_the_results": {"notes": ["VASP then ran HSE06 on three of the defect's structures and on the perfect cell, with the atoms held. Those are the states that were stable in r²SCAN or might become so, and the hybrid hasn't tested any other charge. The valence-band top is the perfect cell's highest level, moved by r²SCAN's step from its k-point to the true top, and the gap of 0.7 eV is HSE06's by our DFT code. These values leave out spin–orbit coupling, which narrows the ground state's gap by 0.08 eV.", "As the Fermi level rises through the gap, the defect's charge goes from +1 to 0. (+1/0) isn't settled: at a charge of 0, not every starting structure settled in the search for a distortion that traps its electron. It isn't known whether the defect can turn negative.", "Counting from the valence-band top, the study from r²SCAN+rVV10's energies, in the same gap, has (+1/0) not settled.", "At a charge of +1, it has 1 S at 2.69 Å, 4 Te at 3.02 to 3.59 Å and 1 Cu at 3.14 Å, where Cd had 1 S at 2.57 Å and 3 Te at 2.82 Å, and lies 1.0 Å off the site.", "These further numbers aren't settled. By HSE06's own states, at +1, 0 and −1, (+1/0) lies 0.22 eV inside the conduction band."]}, "run_times": {"this_property": ["Our DFT code, r²SCAN single point, 2 runs (8 atoms): 8 s (45 k-points) and 16 s (180 k-points) on 4 vCPUs (AMD EPYC).", "Our DFT code, r²SCAN single point with band energies (8 atoms, 5×5×5 k-mesh, bands at 172 k-points): 20 s on 16 vCPUs (AMD EPYC).", "Our DFT code, r²SCAN single point with band energies, 2 runs (8 atoms, 5×5×5 k-mesh): 13 s (bands at 10 k-points) and 15 s (bands at 15 k-points) on 4 vCPUs (AMD EPYC).", "Our DFT code, HSE06 single point with band energies, 2 runs (8 atoms, 75 k-points): 96 s (bands at 5 k-points) and 2.2 min (bands at 3 k-points) on 16 vCPUs.", "Our DFT code, HSE06 single point (8 atoms, 75 k-points): 1.9 min on 16 vCPUs (Intel Xeon).", "Our DFT code, r²SCAN single point with band energies (8 atoms, 100 k-points, bands at 4 k-points): 23 s on 4 vCPUs (Intel Xeon 6975P-C).", "Our DFT code, r²SCAN DFPT permittivity and Born charges with their ground state (8 atoms, 45 k-points): 7.6 min on 4 vCPUs (AMD EPYC 9R45).", "Our DFT code, r²SCAN DFPT Γ-point phonons with their ground state (8 atoms, 45 k-points): 41 min on 4 vCPUs (Intel Xeon 6975P-C).", "pydefect, finite-size charge corrections, 17 runs: 2 to 3 s each on 4 vCPUs (AMD EPYC), summing to 42 s.", "Its runs, timed or not, include those on the perfect crystal, and the semilocal search for the defect's structures."]}}